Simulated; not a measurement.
{"formula": "GeSiSe3", "space_group": "C2/m", "property": "point defect", "of": {"defect": "Ga on Ge's site"}, "method": {"name": "r²SCAN+rVV10 supercell at one k-point, searched from several starting structures in PBEsol, corrected for its size, and set against HSE06's band edges", "program": "VASP 6.6.1, with our DFT code for the band edges and the permittivity, and pydefect 0.10.1 for the correction"}, "notes": ["Charges from +1 to −1 were calculated, in a supercell of 50 atoms whose images lie 10.9 Å apart. There, at one mean-value k-point, away from Γ, VASP relaxed nine defect structures with PBEsol, and then, with r²SCAN+rVV10, the best at each charge that the defect held. A relaxation stops, often at its first step in the second functional, once it is predicted to gain under 4 meV more in the first or 8 meV in the second, and that gain is counted. One that runs out of steps may have up to 50 meV left. The size correction (after Kumagai and Oba) uses a static permittivity of 7.3 to 11.8 by axis.", "Only the nearest neighbours are listed, so longer bonds may be left out."], "caution": "Some of these results are doubtful; see the notes after them.", "values": {"stable_charges": null, "transition_levels": null, "formation_energy_with_fermi_level_at_valence_band_top_eV": null, "formation_energy_with_fermi_level_in_mid_gap_eV": null}, "structure": {"cell": {"a": 11.943, "b": 3.627, "c": 11.646, "beta": 91.08}, "sites": [["Ge", "4i", 0.101, 0, 0.1245], ["Si", "4i", 0.3911, 0, 0.296], ["Se", "4i", 0.1478, 0, 0.5868], ["Se", "4i", 0.312, 0, 0.1205], ["Se", "4i", 0.4155, 0, 0.7193]], "relaxed_in": "r²SCAN+rVV10", "starting_structure": "a calculated one from the Alexandria database"}, "ground_state": {"method": "r²SCAN+rVV10", "program": "our DFT code", "energy_above_hull_meV_per_atom": 63, "magnetic_order": "none"}, "notes_on_the_results": {"notes": ["The band edges are HSE06's, by our DFT code, 1.5 eV apart. Aligned by the mean electrostatic potential, HSE06's valence-band top lies 0.28 eV below r²SCAN+rVV10's, and its conduction-band bottom 0.21 eV above r²SCAN+rVV10's, whose gap is 1.05 eV with the supercell's settings. Unless it is said below, a deep level stays put while those edges move, so its depth changes by that edge's shift.", "The defect's levels aren't settled, since at a charge of 0 and −1 the whole cell rearranged. Started from the same rearrangement, the perfect supercell gains nothing that matters in PBEsol, so the rearrangement is the defect's own, and reaches too far for this cell.", "The study goes on without counting those runs of the defect, so none of the numbers below is settled. That leaves no calculated state at a charge of 0 and −1, though one there may be stable. It may lie far lower, so any formation energy below may be far too high, and any charge beyond those that were calculated is a guess. As the Fermi level rises through the gap, the defect's charge goes from +1 to 0. (+1/0) isn't settled: at a charge of 0, a state that holds its electron may be missing. It isn't known whether the defect can turn negative.", "At a charge of +1, it has 4 Se at 2.58 to 2.86 Å and 1 Ge at 2.59 Å, where Ge had 3 Se at 2.52 to 2.58 Å (of which 1 Se is now 3.51 Å away), and lies 1.5 Å off the site, and one Ge atom has moved 1.6 Å off its site.", "Formation energy, not settled: 1.44 eV with the Fermi level in mid-gap (0.67 eV at the valence-band top and 2.16 eV or less at the conduction-band bottom), under the conditions of growth that favour the defect most, with chemical potentials, counted from the elements at 0 K, of −1.01 eV for Ga and 0.00 eV for Ge, in equilibrium with elemental Ge, solid GeSe from Alexandria and solid Ga₂Se₃ from the Materials Project. These energies put the crystal 63 meV per atom above its competing phases of other formulas, so it is taken as level with them, which narrows the chemical potentials' range or fixes them.", "These further numbers aren't settled. States at a charge of 0 and −1 aren't counted, since the whole cell rearranged. If they are counted, then by r²SCAN+rVV10's own states, at +1, 0 and −1, (+1/0) lies 0.33 eV above the valence-band top, and (0/−1) lies 0.47 eV above the valence-band top. The formation energy in mid-gap is then 0.69 eV, under the conditions of growth that favour the defect most.", "The remaining notes are on the crystal's structure and ground state.", "At its size, the gap in r²SCAN+rVV10 is typically 20 to 40% too narrow, by our tests, and can be under half the real one."], "on_the_method": {"known_error": "Twenty donors' levels were 0.15 eV from measured ones on average, but the seven deeper than 0.1 eV were 0.4 off and the worst 1.4; formation energies were 0.5 eV off for Schottky and Frenkel pairs, nearly all in halides, and a like calculation of neutral oxygen vacancies was 0.8 eV off."}}, "run_times": {"this_property": ["Our DFT code, r²SCAN single point, 2 runs (10 atoms): 9 s (48 k-points) and 18 s (160 k-points) on 4 vCPUs (Intel Xeon 6975P-C).", "Our DFT code, r²SCAN single point with band energies, 3 runs (10 atoms, 48 k-points): from 9 s (bands at 10 k-points) to 17 s (bands at 31 k-points) on 4 vCPUs (Intel Xeon), summing to 42 s.", "Our DFT code, HSE06 single point with band energies (10 atoms, 96 k-points, bands at 2 k-points): 35 min on 16 vCPUs (AMD EPYC).", "Our DFT code, r²SCAN single point with band energies (10 atoms, 96 k-points, bands at 4 k-points): 15 s on 4 vCPUs (AMD EPYC).", "Our DFT code, r²SCAN DFPT Γ-point phonons, permittivity and Born charges with their ground state (10 atoms, 96 k-points, 324-point k-mesh for the density and further k-points of its own for the field's response): 1.9 min on 16 vCPUs (AMD EPYC).", "pydefect, finite-size charge corrections, 8 runs: 2 to 3 s each on 4 vCPUs (AMD EPYC), summing to 19 s.", "Its runs, timed or not, include those on the perfect crystal, and any on an element, but not those behind its hull of competing phases."]}}